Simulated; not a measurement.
{"formula": "LaIrIn2Te", "space_group": "P4/mmm", "property": "orbital make-up of the electronic states", "method": {"name": "r²SCAN+rVV10, with Löwdin's projections of the states", "program": "our DFT code", "known_error": "In our tests on 61 crystals, our DFT code and VASP agreed within 0.05 eV on a centre and 1 point on a share nine times in ten, but another choice of orbitals often changes a share by 10 to 60% of itself, and typically moves a centre by 0.1 eV, or by 0.3 for an early metal's d and 0.7 for a metal's p."}, "notes": ["Our DFT code projects the states on free atoms' orbitals, made orthogonal by Löwdin's method, and our own script averages over energy, so counts and shares are approximate.", "A shell's centre is the mean energy of the middle 80% of its filled states, over all its element's atoms, and its marks are the means around their 10% and 90% points. Its count includes its share of the bonds, so a formally empty shell has one too.", "Energies are from the Fermi level, and states are counted down to −12 eV, or −17 for La 5d, In 5s, In 5p, Te 5s and Te 5p. A shell may have gaps between its marks, so its centre is a mean and needn't be a level. Weight in a distant band can pull a mark far out, and the centre too.", "Densities of states are of both spins, and are converged to about 5%, except beside narrow peaks and in dips. Those at the Fermi level are averaged over about 0.1 eV, so beside a steep edge they take in its tail.", "The rest of the states lies in shells that aren't named, such as most elements' outer s, or in no orbital, as between the atoms. Most metals' empty p shells aren't projected on, so their neighbours' counts and shares take in part of that weight.", "The d shell of La is wide enough to take in part of the neighbours' states, so its weight in the filled states and at the Fermi level can be too high.", "The f shell of La is empty in the free atom, so its count is mixed in from other states, and its weight in the filled states and at the Fermi level depends much on the projection.", "These states are calculated without spin–orbit coupling, which would split In 5p, Ir 5d and Te 5p."], "values": {"filled_shells": {"La 5d": {"electrons_per_atom": 2.0, "centre_eV": -3.1, "lower_mark_eV": null, "upper_mark_eV": -1.0}, "La 4f": {"electrons_per_atom": 0.3, "centre_eV": -1.96, "lower_mark_eV": -3.3, "upper_mark_eV": -0.6}, "Ir 5d": {"electrons_per_atom": 8.0, "centre_eV": -2.91, "lower_mark_eV": -4.1, "upper_mark_eV": -1.7}, "In 5s": {"electrons_per_atom": 1.3, "centre_eV": -5.23, "lower_mark_eV": -7.1, "upper_mark_eV": -1.6}, "In 5p": {"electrons_per_atom": 1.7, "centre_eV": null, "lower_mark_eV": null, "upper_mark_eV": -0.6}, "Te 5s": {"electrons_per_atom": 1.8, "centre_eV": -10.92, "lower_mark_eV": -11.1, "upper_mark_eV": -9.2}, "Te 5p": {"electrons_per_atom": 4.5, "centre_eV": -2.3, "lower_mark_eV": -3.9, "upper_mark_eV": -1.1}}, "states_at_the_fermi_level_per_eV_per_atom": 0.19, "mean_states_per_eV_per_atom_in_ranges_from_the_fermi_level": {"−1.5 to 0 eV": 0.4, "−0.3 to 0 eV": 0.19, "0 to 0.3 eV": 0.16, "0 to 1.5 eV": 0.28}, "shares_at_the_fermi_level_percent": {"In 5p": 52, "La 5d": 20, "Te 5p": 8, "La 4f": 6, "Ir 5d": 5, "In 5s": 3, "Te 5s": 1, "the rest": 5}, "states_at_the_fermi_level_per_eV_per_atom_of_its_element": {"La 5d": 0.19, "La 4f": 0.057, "Ir 5d": 0.044, "In 5s": 0.012, "In 5p": 0.24, "Te 5s": 0.008, "Te 5p": 0.08}}, "structure": {"cell": {"a": 5.135, "c": 5.441}, "sites": [["La", "1a", 0, 0, 0], ["Ir", "1b", 0, 0, 0.5], ["In", "2e", 0, 0.5, 0.5], ["Te", "1c", 0.5, 0.5, 0]], "relaxed_in": "r²SCAN+rVV10", "starting_structure": "a calculated one from the Alexandria database"}, "ground_state": {"method": "r²SCAN+rVV10", "program": "our DFT code", "energy_above_hull_meV_per_atom": 95, "magnetic_order": "none"}, "notes_on_the_results": {"notes": ["Part of In 5p lies far down, among the s bands, which pull its lower mark down to −7.0 eV, and can pull its centre too, which comes out at −2.92 eV, so neither is given as a value.", "Part of La 5d lies far down, among the s bands, which pull its lower mark down to −6.2 eV, so that isn't given as a value.", "Within 1.5 eV of the Fermi level the density of states, per eV and atom and averaged over about 0.1 eV, is highest (1.00) at the lower end of that range. Within 1.5 eV of the Fermi level it is lowest (0.13) at +0.30 eV."]}, "run_times": {"this_property": ["Our DFT code, r²SCAN+rVV10 single point with density of states (5 atoms, 7×7×7 k-mesh, 2,028-point k-mesh for the density of states): 33 s on 4 vCPUs (AMD EPYC)."]}}